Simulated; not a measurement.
{"material": "Ir(001) on CoSi(001) (FeSi structure)", "family": "metal films on ceramics with which they would react", "design": {"metal": "Ir(001)", "substrate": "CoSi(001)"}, "interface": "Ir(001) on CoSi(001) (FeSi structure)", "metal_structure": "fcc", "model": "A clean film on a clean face, at 0 K. It is strained to a common cell with at least six of its atoms to a layer, and never to a smaller one or a multiple of that, even where the two lattices match, so it usually meets the face at many different sites. The work of adhesion is the work to part them, or twice the metal's surface energy if that is less. The contact angle follows from it by the Young–Dupré equation.", "method": "r²SCAN+rVV10 with PAW at 450 eV, in the DFT code. The learned potential PET-MAD searched for the face's reconstruction and the film's placing, and DFT relaxed the lowest that it found, with the ceramic's lower half held and the film's outer layers rigid. There is no dipole correction. Each material's crystal and surface energy, and an insulator's band edges, were calculated once beforehand, and aren't among this design's timed runs.", "check_against_measurements": {"summary": "This method failed its check. On 45 pairs that would react, changes in the work of adhesion were 1.3 J/m² from those of liquid drops, mostly read at second hand, where 0.45 was allowed and predicting none gives 0.94. Under half of the large changes had the right sign. The drops' works were divided by 0.78, for temperature. A real drop lies on the products of its reaction, while this film lies on the unreacted crystal. The angle was not scored, and the height and any barrier are unchecked.", "properties": {}}, "work_of_adhesion_J_per_m2": 4.77, "work_to_part_J_per_m2": 4.77, "work_to_part_before_sides_relax_J_per_m2": 5.44, "work_to_part_by_PET_MAD_J_per_m2": 3.83, "given_back_as_sides_relax_J_per_m2": {"film": 0.5, "ceramic": 0.16}, "contact_angle_degrees": 70, "metal_surface_energy_J_per_m2": 3.55, "ceramic_surface_energy_mean_of_both_faces_J_per_m2": 2.4, "first_layer_above_highest_ceramic_atom_angstrom": 1.67, "first_layer_to_nearest_ceramic_atom": {"Ir–Co": {"least_angstrom": 2.31, "mean_angstrom": 2.59, "film_atoms": 13, "film_atoms_near_the_least": 9, "near_means_within_angstrom": 0.35}, "Ir–Si": {"least_angstrom": 2.27, "mean_angstrom": 2.48, "film_atoms": 13, "film_atoms_near_the_least": 10, "near_means_within_angstrom": 0.35}}, "in_the_top_angstrom_of_a_cell_of_the_bare_face": "2 Si and 2 Co", "area_angstrom2": 95.7, "film_principal_strains": [0.0009, 0.0009], "angle_as_laid_between_film_shortest_in_plane_bond_and_face_shortest_repeat_degrees": 29.7, "k_mesh": [3, 3, 1], "crystals": ["CoSi is indexed in P213, with a = 4.376 Å, as DFT relaxed it. It started from the Crystallography Open Database's entry 1010036, which PET-MAD relaxed first."], "structure_relaxed_by_PET_MAD": {"cell_angstrom": [[4.376, 8.751, 0.0], [-8.751, 4.376, 0.0], [0.0, 0.0, 26.042]], "elements": ["Co", "Co", "Co", "Co", "Co", "Si", "Si", "Si", "Si", "Si", "Si", "Si", "Si", "Si", "Si", "Co", "Co", "Co", "Co", "Co", "Co", "Co", "Co", "Co", "Co", "Si", "Si", "Si", "Si", "Si", "Si", "Si", "Si", "Si", "Si", "Co", "Co", "Co", "Co", "Co", "Co", "Co", "Co", "Co", "Co", "Si", "Si", "Si", "Si", "Si", "Si", "Si", "Si", "Si", "Si", "Co", "Co", "Co", "Co", "Co", "Co", "Co", "Co", "Co", "Co", "Si", "Si", "Si", "Si", "Si", "Si", "Si", "Si", "Si", "Si", "Co", "Co", "Co", "Co", "Co", "Ir", "Ir", "Ir", "Ir", "Ir", "Ir", "Ir", "Ir", "Ir", "Ir", "Ir", "Ir", "Ir", "Ir", "Ir", "Ir", "Ir", "Ir", "Ir", "Ir", "Ir", "Ir", "Ir", "Ir", "Ir", "Ir", "Ir", "Ir", "Ir", "Ir", "Ir", "Ir", "Ir", "Ir", "Ir", "Ir", "Ir", "Ir", "Ir", "Ir", "Ir", "Ir", "Ir", "Ir", "Ir", "Ir", "Ir", "Ir", "Ir", "Ir", "Ir", "Ir"], "positions_angstrom": [[-0.494, 6.984, 5.547], [-4.87, 2.608, 5.547], [-4.87, 6.984, 5.547], [-4.87, 11.359, 5.547], [-0.494, 2.608, 5.547], [-2.69, 6.176, 5.5], [-2.69, 10.552, 5.5], [-7.066, 6.176, 5.5], [1.685, 6.176, 5.5], [-2.69, 1.8, 5.5], [-0.43, 4.792, 6.126], [-0.43, 9.167, 6.126], [-4.805, 4.792, 6.126], [-4.805, 9.167, 6.126], [-0.43, 0.416, 6.126], [-2.654, 8.328, 6.346], [-7.03, 3.952, 6.346], [1.721, 3.952, 6.346], [1.721, 8.328, 6.346], [-2.654, 3.952, 6.346], [-1.749, 6.091, 7.622], [-1.749, 10.467, 7.622], [-6.125, 6.091, 7.622], [2.627, 6.091, 7.622], [-1.749, 1.715, 7.622], [-3.975, 6.967, 7.635], [-3.975, 11.342, 7.635], [0.401, 2.591, 7.635], [0.401, 6.967, 7.635], [-3.975, 2.591, 7.635], [-1.778, 8.342, 8.458], [-6.154, 3.966, 8.458], [-6.154, 8.342, 8.458], [2.598, 8.342, 8.458], [-1.778, 3.966, 8.458], [-3.92, 4.831, 8.503], [-3.92, 9.207, 8.503], [-8.296, 4.831, 8.503], [0.456, 4.831, 8.503], [0.456, 9.207, 8.503], [-0.473, 7.025, 9.746], [-4.844, 2.656, 9.769], [-4.839, 7.01, 9.755], [-4.857, 11.416, 9.758], [-0.464, 2.653, 9.761], [-2.598, 6.137, 9.886], [-2.627, 10.522, 9.829], [-6.972, 6.124, 9.848], [1.759, 6.164, 9.848], [-2.589, 1.751, 9.85], [-0.394, 4.815, 10.637], [-0.435, 9.136, 10.6], [-4.762, 4.793, 10.662], [-4.787, 9.149, 10.616], [-0.406, 0.377, 10.682], [-2.662, 8.241, 10.712], [-7.055, 3.883, 10.701], [1.739, 3.878, 10.648], [1.731, 8.266, 10.743], [-2.62, 3.9, 10.702], [-1.646, 6.146, 12.033], [-1.764, 10.475, 11.905], [-6.072, 6.089, 11.967], [2.706, 6.128, 11.902], [-1.665, 1.726, 11.956], [-3.919, 6.922, 12.35], [-3.977, 11.398, 12.318], [0.435, 2.63, 12.095], [0.516, 7.022, 12.404], [-3.924, 2.605, 12.047], [-1.735, 8.43, 12.841], [-6.091, 3.861, 12.735], [-6.107, 8.314, 12.766], [2.634, 8.369, 13.047], [-1.61, 3.928, 12.81], [-3.908, 4.721, 12.843], [-3.956, 9.163, 12.728], [-8.239, 4.917, 12.865], [0.534, 4.813, 12.73], [0.432, 9.27, 12.673], [2.856, 16.147, 14.887], [-0.466, 11.187, 14.302], [-2.841, 9.817, 14.815], [0.474, 14.902, 14.852], [-1.908, 13.517, 14.829], [-4.253, 12.092, 14.792], [-6.72, 10.823, 14.449], [-0.817, 17.258, 14.89], [-3.16, 15.875, 14.412], [-5.568, 14.525, 14.689], [0.795, 8.798, 14.93], [-4.626, 18.195, 14.928], [1.814, 12.502, 14.898], [0.334, 6.916, 16.724], [1.314, 10.638, 16.688], [-1.031, 9.319, 16.709], [2.281, 14.322, 16.759], [-0.083, 12.978, 16.698], [-2.381, 11.662, 16.69], [-4.74, 10.319, 16.723], [1.01, 16.729, 16.747], [-1.371, 15.383, 16.697], [-3.741, 14.044, 16.67], [-6.075, 12.642, 16.685], [-2.724, 17.703, 16.675], [-5.069, 16.351, 16.713], [2.83, 16.198, 18.625], [-0.536, 11.149, 18.625], [-2.892, 9.803, 18.625], [0.474, 14.852, 18.625], [-1.882, 13.506, 18.625], [-4.239, 12.159, 18.625], [-6.595, 10.813, 18.625], [-0.873, 17.208, 18.625], [-3.229, 15.862, 18.625], [-5.585, 14.515, 18.625], [0.81, 8.793, 18.625], [-4.575, 18.218, 18.625], [1.82, 12.496, 18.625], [0.305, 6.942, 20.542], [1.315, 10.644, 20.542], [-1.041, 9.298, 20.542], [2.325, 14.347, 20.542], [-0.031, 13.001, 20.542], [-2.387, 11.654, 20.542], [-4.744, 10.308, 20.542], [0.978, 16.703, 20.542], [-1.378, 15.357, 20.542], [-3.734, 14.01, 20.542], [-6.09, 12.664, 20.542], [-2.724, 17.713, 20.542], [-5.08, 16.366, 20.542]]}, "structure_relaxed_by_DFT": {"cell_angstrom": [[4.376, 8.751, 0.0], [-8.751, 4.376, 0.0], [0.0, 0.0, 26.042]], "elements": ["Co", "Co", "Co", "Co", "Co", "Si", "Si", "Si", "Si", "Si", "Si", "Si", "Si", "Si", "Si", "Co", "Co", "Co", "Co", "Co", "Co", "Co", "Co", "Co", "Co", "Si", "Si", "Si", "Si", "Si", "Si", "Si", "Si", "Si", "Si", "Co", "Co", "Co", "Co", "Co", "Co", "Co", "Co", "Co", "Co", "Si", "Si", "Si", "Si", "Si", "Si", "Si", "Si", "Si", "Si", "Co", "Co", "Co", "Co", "Co", "Co", "Co", "Co", "Co", "Co", "Si", "Si", "Si", "Si", "Si", "Si", "Si", "Si", "Si", "Si", "Co", "Co", "Co", "Co", "Co", "Ir", "Ir", "Ir", "Ir", "Ir", "Ir", "Ir", "Ir", "Ir", "Ir", "Ir", "Ir", "Ir", "Ir", "Ir", "Ir", "Ir", "Ir", "Ir", "Ir", "Ir", "Ir", "Ir", "Ir", "Ir", "Ir", "Ir", "Ir", "Ir", "Ir", "Ir", "Ir", "Ir", "Ir", "Ir", "Ir", "Ir", "Ir", "Ir", "Ir", "Ir", "Ir", "Ir", "Ir", "Ir", "Ir", "Ir", "Ir", "Ir", "Ir", "Ir", "Ir"], "positions_angstrom": [[-0.494, 6.984, 5.547], [-4.87, 2.608, 5.547], [-4.87, 6.984, 5.547], [-4.87, 11.359, 5.547], [-0.494, 2.608, 5.547], [-2.69, 6.176, 5.5], [-2.69, 10.552, 5.5], [-7.066, 6.176, 5.5], [1.685, 6.176, 5.5], [-2.69, 1.8, 5.5], [-0.43, 4.792, 6.126], [-0.43, 9.167, 6.126], [-4.805, 4.792, 6.126], [-4.805, 9.167, 6.126], [-0.43, 0.416, 6.126], [-2.654, 8.328, 6.346], [-7.03, 3.952, 6.346], [1.721, 3.952, 6.346], [1.721, 8.328, 6.346], [-2.654, 3.952, 6.346], [-1.749, 6.091, 7.622], [-1.749, 10.467, 7.622], [-6.125, 6.091, 7.622], [2.627, 6.091, 7.622], [-1.749, 1.715, 7.622], [-3.975, 6.967, 7.635], [-3.975, 11.342, 7.635], [0.401, 2.591, 7.635], [0.401, 6.967, 7.635], [-3.975, 2.591, 7.635], [-1.778, 8.342, 8.458], [-6.154, 3.966, 8.458], [-6.154, 8.342, 8.458], [2.598, 8.342, 8.458], [-1.778, 3.966, 8.458], [-3.92, 4.831, 8.503], [-3.92, 9.207, 8.503], [-8.296, 4.831, 8.503], [0.456, 4.831, 8.503], [0.456, 9.207, 8.503], [-0.464, 7.023, 9.77], [-4.843, 2.643, 9.777], [-4.833, 7.001, 9.774], [-4.854, 11.418, 9.778], [-0.468, 2.654, 9.776], [-2.596, 6.142, 9.892], [-2.634, 10.523, 9.831], [-6.979, 6.134, 9.847], [1.756, 6.168, 9.846], [-2.596, 1.757, 9.856], [-0.402, 4.813, 10.637], [-0.439, 9.145, 10.595], [-4.783, 4.777, 10.65], [-4.795, 9.139, 10.616], [-0.407, 0.386, 10.679], [-2.662, 8.245, 10.72], [-7.053, 3.888, 10.679], [1.734, 3.892, 10.633], [1.734, 8.279, 10.738], [-2.621, 3.917, 10.711], [-1.642, 6.146, 12.062], [-1.783, 10.469, 11.927], [-6.072, 6.09, 11.958], [2.712, 6.146, 11.9], [-1.65, 1.735, 11.966], [-3.932, 6.917, 12.316], [-3.985, 11.407, 12.269], [0.445, 2.639, 12.098], [0.51, 7.028, 12.365], [-3.933, 2.608, 12.03], [-1.721, 8.428, 12.822], [-6.108, 3.845, 12.709], [-6.106, 8.302, 12.738], [2.652, 8.366, 13.036], [-1.604, 3.924, 12.798], [-3.962, 4.71, 12.849], [-3.953, 9.171, 12.736], [-8.22, 4.928, 12.839], [0.569, 4.823, 12.723], [0.454, 9.284, 12.658], [2.847, 16.175, 14.862], [-0.475, 11.158, 14.312], [-2.846, 9.826, 14.779], [0.509, 14.923, 14.801], [-1.873, 13.53, 14.772], [-4.246, 12.113, 14.745], [-6.702, 10.79, 14.405], [-0.814, 17.264, 14.854], [-3.176, 15.904, 14.449], [-5.568, 14.532, 14.65], [0.802, 8.777, 14.88], [-4.645, 18.231, 14.867], [1.807, 12.512, 14.863], [0.341, 6.921, 16.675], [1.322, 10.646, 16.633], [-1.019, 9.33, 16.648], [2.296, 14.337, 16.701], [-0.064, 13.002, 16.65], [-2.373, 11.678, 16.634], [-4.726, 10.338, 16.66], [1.008, 16.74, 16.678], [-1.358, 15.395, 16.634], [-3.721, 14.043, 16.609], [-6.078, 12.667, 16.636], [-2.721, 17.723, 16.628], [-5.057, 16.362, 16.644], [2.837, 16.21, 18.562], [-0.528, 11.161, 18.562], [-2.885, 9.815, 18.562], [0.481, 14.864, 18.562], [-1.875, 13.517, 18.562], [-4.231, 12.171, 18.562], [-6.587, 10.825, 18.562], [-0.865, 17.22, 18.562], [-3.221, 15.873, 18.562], [-5.577, 14.527, 18.562], [0.818, 8.805, 18.562], [-4.568, 18.23, 18.562], [1.828, 12.508, 18.562], [0.313, 6.954, 20.479], [1.323, 10.656, 20.479], [-1.033, 9.31, 20.479], [2.332, 14.359, 20.479], [-0.024, 13.012, 20.479], [-2.38, 11.666, 20.479], [-4.736, 10.32, 20.479], [0.986, 16.715, 20.479], [-1.37, 15.369, 20.479], [-3.726, 14.022, 20.479], [-6.082, 12.676, 20.479], [-2.716, 17.725, 20.479], [-5.072, 16.378, 20.479]]}, "notes_on_the_results": {"warnings": ["The ceramic's top, from which the height is taken, is at its highest Si, and 0.24 Å above the bare face's. Of the atoms in its outer 1 Å, 3 of 10 Si have risen by 0.15 to 0.24 Å, 2 of 10 Co have risen by 0.10 to 0.11 Å and 1 of 10 Si has sunk by 0.14 Å. The rest have kept their heights within 0.1 Å.", "By PET-MAD's energies of known phases, these two would react, by 0.07 eV an atom. This is their contact before any new phase has grown."]}, "run_times": ["search of a film's placings with PET-MAD (132 atoms): 138 s on 16 vCPUs (AMD EPYC).", "r²SCAN+rVV10 relaxation of a slab, 5 runs (52 to 132 atoms): 40 to 658 s each on 16 vCPUs (AMD EPYC, Intel Xeon)."]}